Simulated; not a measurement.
{"formula": "Pb3BiV3O12", "space_group": "Cc", "property": "the band gap in LAK, TASK, mTASK or HLE17, semilocal stand-ins for a hybrid", "method": {"name": "a meta-GGA made for gaps, starting from the crystal as relaxed in r²SCAN", "program": "VASP 6.6.1", "settings": {"functional": "LAK"}, "run_in": "LAK", "in_general": "Each meta-GGA is self-consistent on the ground state's structure and magnetic order, without spin–orbit coupling. Against measured gaps, our mean signed errors for s–p semiconductors and for insulators over 4.5 eV were: TASK +0.1 and −0.5 eV, mTASK +0.4 and +0.5, LAK −0.2 and −2.4, HLE17 −0.3 and −1.7, and r²SCAN −0.6 and −2.5. All were low for oxides with empty d shells, and TASK averaged −0.7 in oxides and fluorides. VASP gives the levels, and our own scripts find the band edges. Any check in GPAW calls Libxc through a wrapper of our own for LAK and HLE17, and makes some of its PAW files afresh.", "caveats": ["The real crystal is cubic, with Pb and Bi mixed on one site. This is an ordered model of it."]}, "structure": {"cell": {"a": 10.793, "b": 15.259, "c": 9.339, "beta": 125.29}, "sites": [["Pb", "4a", 0, -0.0011, 0], ["Pb", "4a", 0.0828, 0.4217, 0.3463], ["Pb", "4a", 0.0958, 0.2506, 0.6848], ["Bi", "4a", 0.3375, 0.1646, 0.3456], ["V", "4a", 0.2526, 0.3719, 0.0987], ["V", "4a", 0.3135, 0.0628, 0.9693], ["V", "4a", 0.4429, 0.3104, 0.7148], ["O", "4a", 0.0514, 0.1165, 0.1912], ["O", "4a", 0.068, 0.3469, 0.9228], ["O", "4a", 0.1491, 0.0799, 0.7709], ["O", "4a", 0.2529, 0.3288, 0.5703], ["O", "4a", 0.2594, 0.4041, 0.2769], ["O", "4a", 0.2826, 0.0776, 0.1304], ["O", "4a", 0.3141, 0.4564, 0.037], ["O", "4a", 0.3626, 0.2798, 0.1536], ["O", "4a", 0.3806, 0.0427, 0.4876], ["O", "4a", 0.4449, 0.1335, 0.9941], ["O", "4a", 0.4794, 0.2067, 0.6742], ["O", "4a", 0.4879, 0.3211, 0.9214]], "relaxed_in": "r²SCAN", "starting_structure": "a calculated one from the Materials Project"}, "values": {"band_gap_in_LAK_in_eV": 2.99, "excess_of_the_least_direct_gap_over_the_band_gap_in_LAK_in_eV": 0.11}, "notes_on_the_results": {"notes": ["Band gap in LAK, by VASP, on the structure that r²SCAN gave: 2.99 eV, indirect, from the zone-boundary point k = (1, 0, −0.5) to a point near k = (0.02, 0.44, −0.05). The least direct gap is 3.10 eV, at a point near k = (0.03, 1, −0.43). Here k is in the reciprocal axes of the conventional cell.", "Band gap in r²SCAN itself, by our DFT code in the ground state: 2.87 eV, indirect, from the zone-boundary point k = (1, 0, −0.5) to a point near k = (0, 0.5, 0)."]}, "run_times": {"this_calculation": ["VASP, LAK ground state and band-edge search (38 atoms, 3×3×3 k-mesh): 2.0 h on 16 vCPUs (AMD EPYC)."]}}